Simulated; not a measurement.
{"formula": "La3Mn4Sn4", "space_group": "Immm", "property": "Bader charges", "method": {"name": "r²SCAN, with Bader's analysis of the density", "program": "our DFT code", "known_error": "In our tests on over 100 crystals, our DFT code's and VASP's mean charges of an element differed by 0.01 e in the median, and by about 0.3 e at most, in perchlorates, where our DFT code's match a calculation with all the electrons."}, "notes": ["Sites are numbered by element in the order of the structure's list, and are given only where an element's atoms differ by 0.05 e or more.", "A Bader charge is not an oxidation state: in a salt it's usually smaller, and in an alloy it also counts how the atoms share the space.", "Our own script averages the atoms' charges, and gives any maximum of the density on a bond between two like atoms of a non-metal or metalloid to those atoms.", "Electrons between the atoms, as in an electride, count as an atom's unless the density has a maximum there.", "The values leave out spin–orbit coupling.", "The remaining notes are on the crystal's structure and ground state.", "r²SCAN can give a metal moments that are too large, or that the real one lacks, and can choose the wrong order.", "r²SCAN's large moments on Mn made several metals' volumes over 5% too large in our tests."], "values": {"mean_charges_e": {"La": 1.38, "Mn": 0.24, "Sn": -1.28}, "charges_of_unlike_sites_e": {"La1": 1.44, "La2": 1.35}, "mean_basin_volumes_Å3": {"La": 24.1, "Mn": 17.9, "Sn": 32.3}}, "structure": {"cell": {"a": 4.711, "b": 7.553, "c": 15.347}, "sites": [["La", "2a", 0, 0, 0], ["La", "4j", 0.5, 0, 0.3733], ["Mn", "8l", 0, 0.3156, 0.3273], ["Sn", "4h", 0, 0.1954, 0.5], ["Sn", "4i", 0, 0, 0.2177]], "relaxed_in": "r²SCAN", "starting_structure": "a calculated one from the Open Quantum Materials Database"}, "ground_state": {"method": "r²SCAN", "program": "our DFT code", "energy_above_hull_meV_per_atom": 0, "magnetic_order": "antiferromagnetic"}, "run_times": {"this_property": ["Our DFT code, r²SCAN single point with Bader charges (11 atoms, 384 k-points, spin-polarised): 65 s on 16 vCPUs (AMD EPYC)."]}}